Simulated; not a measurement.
{"formula": "Na2MgHfTe4", "space_group": "P2/m", "property": "refractive index and optical absorption", "method": {"name": "r²SCAN+rVV10 by independent particles, moved to HSE06's gap, without excitons, local fields, phonons or spin–orbit coupling", "program": "dft", "known_error": "In our tests on 54 crystals with direct gaps over 1.2 eV, it missed the refractive index measured below the gap by 3% on average, while Abbe numbers were about a quarter too high, and absorption near the edge was often only half the measured."}, "notes": ["If p, d or f levels of Te form a band edge, spin–orbit coupling mixes them, which can brighten a weak or forbidden transition, though not one that parity forbids, and can shrink the spread between polarisations.", "The remaining notes are on the crystal's structure and ground state.", "The ground state's two gaps alone don't show whether spin–orbit coupling has inverted the bands.", "Without spin–orbit coupling, a narrow gap in r²SCAN+rVV10 of a compound of Sb, Te, Hg or Tl can be too wide as well as too narrow.", "With spin–orbit coupling a gap in r²SCAN+rVV10 is usually too narrow, unless the bands are inverted, so it needn't be nearer the real one than the gap without."], "caution": "Some of these results are doubtful; see the notes after them.", "values": {"refractive_index_at_long_wavelengths": 2.95, "electronic_permittivity": 8.7, "refractive_index_at_589_nm": 3.69, "refractive_index_at_589_nm_by_polarisation": {"nearly perpendicular to the ab plane": 3.1, "along b": 3.81, "at 6° from a": 4.1}, "birefringence_at_long_wavelengths": 0.522, "birefringence_at_589_nm": 1.0, "abbe_number": null, "onset_of_direct_absorption_at_1_per_μm_eV": 0.92, "onset_above_band_gap_eV": 0.03, "onset_of_direct_absorption_at_10_per_μm_eV": 2.21, "direct_absorption_at_589_nm_per_μm": 3.3, "efficiency_of_an_ideal_solar_cell_0.5_μm_thick_by_direct_absorption_percent": 25.4}, "structure": {"cell": {"a": 7.329, "b": 4.193, "c": 7.767, "beta": 108.12}, "sites": [["Na", "1a", 0, 0, 0], ["Na", "1e", 0.5, 0.5, 0], ["Mg", "1f", 0, 0.5, 0.5], ["Hf", "1g", 0.5, 0, 0.5], ["Te", "2m", 0.2454, 0, 0.7193], ["Te", "2n", 0.2661, 0.5, 0.2763]], "relaxed_in": "r²SCAN+rVV10", "starting_structure": "a calculated one from the Alexandria database"}, "ground_state": {"method": "r²SCAN+rVV10", "program": "dft", "energy_above_hull_meV_per_atom": 13, "magnetic_order": "none"}, "notes_on_the_results": {"notes": ["Every transition is moved up by 0.33 eV, which makes the least direct gap 0.89 eV, as in HSE06. That is also its band gap.", "The transition across r²SCAN+rVV10's least direct gap, at Γ, is weak: its Kane energy 2|p|²/m is 0.51 eV, as a mean over polarisations. The first transition at that point whose mean Kane energy is 1 eV or more lies 1.20 eV higher.", "Some polarisation reaches 1 per μm at 0.89 eV, and at 2.06 eV all of them do, a spread of 1.17 eV. The first polarisation lies along b and the last at 18° from c, 90° apart. In between, the strongest absorption falls back to 1.4 per μm, at 1.57 eV.", "Up to 8 eV, the mean ε₂, smoothed by 0.1 eV, has peaks of 2.9 at 1.2 eV, 10 at 2.6 eV and 13 at 5.9 eV.", "Light of 589 nm lies above the direct gap, so the index there is the real part of a complex one, which we haven't tested and which can change fast with the wavelength. The mean index rises by 0.3157 from 656 to 486 nm, for an Abbe number of 8.6, which doesn't count, since the crystal absorbs at or near those wavelengths.", "Sunlight (AM1.5G) offers 52.1 mA/cm² above the band gap of 0.89 eV, of which a film 500 nm thick on a mirror, with no reflection at its front, absorbs 46.2. With only the radiative loss of a perfect absorber with that gap, a film's efficiency would be 25.4%.", "Spin–orbit coupling, which is left out, narrows the least direct gap by 0.31 eV, and may move the onsets by as much. The absorption at 589 nm could then be much stronger. A solar cell's efficiency could be far from this one.", "The onsets share the error of HSE06's gap. In our tests on 27 semiconductors to which it gave under 1 eV, HSE06 missed the measured gap by 0.2 eV on average."]}, "run_times": {"this_property": ["HSE06 single point with band energies (8 atoms, 72 k-points, bands at 4 k-points): 36 s on 16 vCPUs (Intel Xeon).", "r²SCAN+rVV10 single point with independent-particle optics (8 atoms, 140 k-points, 70-point k-mesh for the optics, 105 bands, k·p interpolation between the k-points): 60 s on 4 vCPUs (Intel Xeon).", "r²SCAN+rVV10 single point with independent-particle optics (8 atoms, 140 k-points, 1 k-point for the optics, 18 empty bands): 34 s on 4 vCPUs (Intel Xeon).", "Together these used 16 vCPU-minutes."]}}